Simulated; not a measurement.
{"material": "amorphous Hf₅₁Zr₃₇Al₁₂ oxide", "family": "amorphous high-κ oxides", "design": {"base": "Hf", "second": "Zr", "second_percent": 37, "third": "Al", "third_percent": 12, "fourth": null, "fourth_percent": 0, "nitrogen": 0}, "nominal_atomic_percent": {"Al": 4.08, "Hf": 17.35, "O": 65.99, "Zr": 12.59}, "method": "One cell of this glass, which learned potentials quenched from the melt and DFT then relaxed. One cell's values scatter about the glass's. Springs kept the hot anions from pairing. So fast a quench leaves more disorder than a real glass has, and the composition may really crystallise or unmix. VASP then calculated the cells in r²SCAN+rVV10 at one k-point, without spin. A cell counts as relaxed if no force is over 0.15 eV/Å. A learned potential proposes how the ions follow a strain or a field, and directions in which it slides are pinned. That can leave one cell's modulus a fifth too high. The moduli are Voigt's averages, an upper bound. Neighbours are counted within 1.32 times the cation's usual distance to its three nearest anions, and their means are over the cations. The mean bond length averages each kind of bond's median. The formation energy is from the elements' crystals and molecules, whose runs had their own cutoff and k-meshes, with no correction. The electrons' responses are plain r²SCAN's. The spectrum is of independent electrons on a finer mesh, with the empty bands raised by HSE06's shift. Tauc's line is fitted where α is 30,000 to 200,000 per cm, and no gap is given where it ends well below the cells' lowest transitions. The index is at 633 nm, from ε∞ in a finite field, with that spectrum's dispersion.", "check_against_measurements": {"summary": "Against measurements on dense films and bulk glasses of oxides and oxynitrides, this method's mean error, and its root-mean-square error in a change, were: density 1% low and 5% (45 cases); Young's modulus 18% low and 21% (29 cases); index 1% high and 3% (34 cases); dielectric constant κ 3% low and 37% (76 cases); Tauc gap 13% low and 23% (31 cases, and 1 with no value). Over amorphous materials of all sorts, they were 1% high and 2% for 50 bond lengths, and 1% high and 13% for 53 coordination numbers. No formation energy or thermal conductivity was compared.", "properties": {"density": {"bar": "met", "least_change_taken_as_resolved": "12%"}, "Young's modulus": {"bar": "missed, with an error in a change of 21% (23% among films), against a bar of 11% and 64% for predicting no change", "least_change_taken_as_resolved": "26%"}, "refractive index": {"bar": "missed, with an error in a change of 4.1% among films, against a bar of 3.5% and 19% for predicting no change", "least_change_taken_as_resolved": "7%"}, "dielectric constant κ": {"bar": "missed, with an error in a change of 37% (45% among films), against a bar of 15% and 90% for predicting no change", "least_change_taken_as_resolved": "57%"}, "Tauc gap": {"bar": "missed, with an error in a change of 23%, against a bar of 9% and 39% for predicting no change", "least_change_taken_as_resolved": "26%"}, "mean bond length": {"bar": "missed, with an error in a change of 2.7% among films, against a bar of 2% and 22% for predicting no change", "least_change_taken_as_resolved": "4%"}, "mean coordination number": {"bar": "missed, with an error in a change of 13% (15% among films), against a bar of 10% and 69% for predicting no change", "least_change_taken_as_resolved": "17%"}}}, "known_limit": "In the comparison with measurements, five of nine films with much La or Zr had a calculated κ of 1.6 to 1.8 times the measured one, though two of LaLuO₃ had a third too little. So a rise in κ that comes from adding either may not be real.", "atoms_in_the_cell": {"Al": 4, "Hf": 17, "O": 64, "Zr": 12}, "density_g_per_cm3": 7.54, "youngs_modulus_gpa": 180.432, "mean_coordination": 6.333, "mean_bond_length_angstrom": 2.093, "formation_energy_ev_per_atom": -3.689, "static_dielectric_constant": 19.053, "refractive_index": 2.104, "tauc_gap_ev": 5.394, "bulk_modulus_gpa": 153.328, "shear_modulus_gpa": 69.191, "electronic_dielectric_constant": 4.298, "hse06_gap_between_levels_at_gamma_ev": 5.271, "failures": [], "structure_from_the_learned_potential": {"cubic_cell_side_angstrom": 10.515, "positions_angstrom": {"Al": [[3.613, 9.898, 7.382], [6.015, 4.858, 8.882], [0.163, 7.618, 4.05], [2.656, 2.382, 3.547]], "Hf": [[6.503, 9.618, 5.696], [0.529, 7.296, 0.711], [8.576, 8.672, 8.109], [1.397, 2.777, 0.637], [9.439, 4.823, 9.227], [4.911, 3.686, 6.037], [7.759, 2.302, 5.12], [6.553, 4.527, 2.962], [1.034, 8.102, 7.112], [0.384, 0.453, 3.603], [2.263, 5.316, 4.779], [5.142, 6.858, 6.754], [6.248, 9.957, 10.496], [5.765, 1.626, 2.578], [2.491, 4.716, 8.382], [7.957, 6.968, 0.503], [5.452, 7.433, 3.196]], "O": [[8.053, 0.472, 9.808], [3.19, 3.701, 10.286], [1.888, 6.685, 8.25], [2.55, 1.14, 10.41], [3.734, 5.56, 6.241], [7.175, 8.363, 9.59], [1.72, 1.349, 2.224], [4.39, 9.042, 0.118], [7.725, 10.285, 7.108], [0.699, 6.621, 2.642], [7.967, 5.691, 2.178], [1.606, 1.617, 4.813], [3.907, 3.368, 7.755], [9.589, 7.604, 6.714], [1.361, 7.147, 5.275], [6.989, 0.52, 4.249], [1.766, 8.907, 0.514], [6.761, 8.285, 1.62], [9.86, 5.588, 0.68], [9.604, 7.288, 9.523], [4.349, 9.079, 2.746], [8.801, 2.463, 6.849], [7.079, 8.439, 4.123], [3.157, 0.915, 8.053], [0.099, 1.4, 10.336], [2.475, 6.348, 0.368], [1.883, 9.554, 3.268], [2.297, 9.438, 6.139], [3.393, 3.547, 4.703], [7.495, 2.787, 2.185], [5.943, 3.003, 4.302], [5.683, 0.557, 8.893], [7.431, 5.539, 9.664], [4.827, 0.944, 0.881], [6.282, 2.27, 6.637], [6.15, 5.88, 4.533], [4.727, 10.485, 6.045], [6.024, 3.144, 9.288], [3.943, 1.053, 3.454], [7.064, 7.694, 6.724], [9.187, 5.058, 7.275], [2.302, 9.154, 8.549], [9.569, 0.402, 2.132], [6.251, 5.07, 7.08], [4.536, 8.404, 7.852], [8.619, 3.054, 9.608], [0.561, 4.286, 4.322], [9.606, 1.679, 4.58], [8.267, 4.207, 4.453], [10.376, 9.587, 8.1], [9.906, 9.209, 4.092], [9.359, 8.217, 1.48], [5.498, 5.975, 1.716], [7.126, 0.321, 1.631], [9.326, 6.517, 4.289], [0.777, 1.813, 7.562], [4.991, 3.478, 2.013], [4.543, 5.957, 8.901], [2.283, 3.763, 2.327], [1.495, 4.379, 6.674], [4.749, 8.121, 5.137], [0.837, 4.106, 9.454], [3.512, 6.125, 3.32], [10.152, 3.198, 1.664]], "Zr": [[8.227, 6.044, 5.847], [3.652, 5.032, 1.533], [3.021, 10.219, 1.461], [1.186, 0.473, 8.871], [9.812, 4.926, 2.805], [7.451, 1.805, 8.321], [3.361, 7.739, 9.577], [3.479, 9.755, 4.512], [4.252, 1.961, 9.382], [8.215, 9.405, 2.727], [8.785, 1.761, 0.825], [0.263, 2.823, 6.009]]}}, "structure_relaxed_by_dft": {"cubic_cell_side_angstrom": 10.503, "positions_angstrom": {"Al": [[3.603, 9.886, 7.363], [6.016, 4.848, 8.871], [0.159, 7.606, 4.045], [2.64, 2.391, 3.546]], "Hf": [[6.49, 9.602, 5.694], [0.528, 7.302, 0.701], [8.566, 8.662, 8.105], [1.393, 2.787, 0.632], [9.428, 4.796, 9.222], [4.915, 3.687, 6.018], [7.752, 2.293, 5.109], [6.539, 4.521, 2.964], [1.028, 8.092, 7.098], [0.382, 0.457, 3.602], [2.261, 5.313, 4.768], [5.139, 6.848, 6.74], [6.24, 9.936, 10.489], [5.761, 1.616, 2.578], [2.5, 4.707, 8.364], [7.948, 6.961, 0.509], [5.436, 7.426, 3.199]], "O": [[8.047, 0.444, 9.8], [3.201, 3.71, 10.267], [1.896, 6.673, 8.223], [2.549, 1.161, 10.409], [3.724, 5.551, 6.236], [7.162, 8.342, 9.582], [1.7, 1.361, 2.23], [4.371, 9.034, 0.119], [7.714, 10.281, 7.1], [0.7, 6.62, 2.634], [7.957, 5.686, 2.182], [1.612, 1.612, 4.82], [3.906, 3.355, 7.732], [9.571, 7.579, 6.71], [1.356, 7.136, 5.268], [6.98, 0.507, 4.242], [1.739, 8.926, 0.49], [6.746, 8.272, 1.623], [9.843, 5.589, 0.667], [9.604, 7.307, 9.517], [4.364, 9.087, 2.751], [8.795, 2.441, 6.84], [7.074, 8.407, 4.135], [3.15, 0.902, 8.055], [0.097, 1.393, 10.341], [2.463, 6.352, 0.365], [1.89, 9.546, 3.243], [2.288, 9.43, 6.121], [3.387, 3.548, 4.694], [7.483, 2.783, 2.197], [5.932, 2.987, 4.295], [5.678, 0.543, 8.881], [7.436, 5.528, 9.653], [4.827, 0.944, 0.873], [6.28, 2.276, 6.628], [6.126, 5.864, 4.551], [4.72, 10.486, 6.039], [6.023, 3.137, 9.272], [3.929, 1.068, 3.435], [7.053, 7.696, 6.728], [9.184, 5.029, 7.265], [2.29, 9.138, 8.525], [9.556, 0.386, 2.133], [6.253, 5.069, 7.074], [4.523, 8.398, 7.835], [8.614, 3.033, 9.589], [0.566, 4.274, 4.308], [9.594, 1.683, 4.569], [8.248, 4.202, 4.456], [10.36, 9.586, 8.067], [9.902, 9.199, 4.105], [9.342, 8.198, 1.496], [5.496, 5.97, 1.714], [7.115, 0.315, 1.634], [9.317, 6.507, 4.28], [0.78, 1.834, 7.591], [4.979, 3.475, 2.023], [4.542, 5.94, 8.892], [2.28, 3.769, 2.321], [1.495, 4.378, 6.658], [4.747, 8.124, 5.139], [0.843, 4.106, 9.448], [3.522, 6.133, 3.317], [10.135, 3.197, 1.661]], "Zr": [[8.225, 6.033, 5.844], [3.658, 5.029, 1.515], [3.017, 10.218, 1.453], [1.182, 0.464, 8.873], [9.806, 4.924, 2.792], [7.451, 1.78, 8.302], [3.352, 7.728, 9.552], [3.473, 9.766, 4.502], [4.254, 1.958, 9.368], [8.202, 9.386, 2.735], [8.778, 1.749, 0.83], [0.265, 2.823, 6.014]]}}, "run_times": ["melt and quench on the learned potential PET-MAD-S 1.6 (with VASP's single points, to correct its pressure), 6 runs (97 to 100 atoms): 5,857 to 8,966 s each on 4 vCPUs (AMD EPYC).", "r²SCAN+rVV10 relaxation in VASP, 6 runs (97 to 100 atoms): 209 to 428 s each on 16 vCPUs (AMD EPYC, Intel Xeon).", "r²SCAN response to a field in VASP, 4 runs (97 to 100 atoms): 1,345 to 2,292 s each on 16 vCPUs (AMD EPYC).", "r²SCAN+rVV10 force constants in VASP, 4 runs (97 to 100 atoms): 512 to 853 s each on 16 vCPUs (AMD EPYC, Intel Xeon).", "r²SCAN+rVV10 elastic constants in VASP, 6 runs (97 to 100 atoms): 871 to 1,222 s each on 16 vCPUs (AMD EPYC).", "HSE06 levels in VASP, 4 runs (97 to 100 atoms): 189 to 272 s each on 16 vCPUs (AMD EPYC, Intel Xeon).", "r²SCAN optical spectrum in VASP, 4 runs (97 to 100 atoms): 585 to 787 s each on 16 vCPUs (AMD EPYC)."]}